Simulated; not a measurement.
{"series": "The residual resistivity of metals with Zn on sites of the host, about 25 for each 100 of all the crystal's sites", "what_changes": "the host", "about": "These values are gathered from the members' own records, and the series may have further members that aren't given here. A pair of members is compared in the methods that have both. The methods disagree on it if two put it in opposite orders, each by more than any stated margin, and it's otherwise too close to tell if one is within that margin. Signs are counted likewise. A percentage is null where the mean size is within the margin. Agreement between methods doesn't show that they're right.", "quantities": [{"quantity": "the residual resistivity, in µΩ·cm", "methods_and_checks": ["The Kubo–Greenwood formula on plane-wave DFT in VASP, with our own extrapolation from an added scattering rate η to none, in three random supercells of about 200 sites, with their atoms at rest after relaxations by a learned potential and then PBEsol. The cells' scatter leaves a value unsure by several per cent or more, in all the methods alike, so close members' order is unsure. We didn't calculate whether a crystal would hold so much disorder. We compared about 680 of our results with about 3 defects for each 100 sites, in PBEsol, with the dilute limit by another method and program, which they needn't match exactly. In hosts with ample carriers, about 530 defects with no spin gave a median of 0.99 times that limit, with four fifths between 0.78 and 1.22 times, and all between 0.3 and 2.5. Another 70 weak scatterers, whose limit is under 5 µΩ·cm, gave 0.8 to 2.3 times, and 34 that were run with spin 0.2 to 1.9. In semimetals and other hosts with few carriers, 46 gave 0.1 to 3.3 times. That leaves out the cases that we call unresolved and ten whose guests lay in another place, and no larger amount was compared. The functionals share these errors, so their spread is no bound on them. This method narrowly passed its lab check on crystals. r²SCAN (or PBEsol, for three with moments) was off by a factor of 1.32 on average, where our limit for passing is 1.35, against the measured residual resistivities of 21 crystals with 2 to 26% of vacancies or solutes. It gave 0.6 to 1.3 times the measured value, but 3.5 times for one nitride whose perfect crystal is unstable. It put in the right order all ten pairs that differ only in amount, and whose measured values differ by over 20%. None had interstitials or exchanged atoms, and none was of NiAl, TiN, Ru, Mo, Rh or Ir."], "members": [{"member": "Cu (fcc), with 25.0 for each 100 of all its sites", "r²SCAN": 4.2, "PBEsol": 4.1, "LDA": 4.1}, {"member": "Al (fcc), with 25.0 for each 100 of all its sites", "r²SCAN": 3.9, "PBEsol": 3.4, "LDA": 3.3}], "agreement": {"margin": 2.0, "all methods": {"on_each_member's_sign": {"agree": 2, "disagree": 0}, "on_each_pair's_order": {"agree": 0, "disagree": 0, "too_close_to_tell": 1}}, "PBEsol against r²SCAN": {"on_each_member's_sign": {"agree": 2, "disagree": 0}, "on_each_pair's_order": {"agree": 0, "disagree": 0, "too_close_to_tell": 1}, "mean_difference": -0.3, "mean_absolute_difference_as_percent_of_the_mean_size": 7.4, "mean_absolute_difference_in_changes_between_members_as_percent_of_their_mean_size": null}, "LDA against r²SCAN": {"on_each_member's_sign": {"agree": 2, "disagree": 0}, "on_each_pair's_order": {"agree": 0, "disagree": 0, "too_close_to_tell": 1}, "mean_difference": -0.35, "mean_absolute_difference_as_percent_of_the_mean_size": 8.6, "mean_absolute_difference_in_changes_between_members_as_percent_of_their_mean_size": null}}}]}